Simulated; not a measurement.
{"formula": "Mg2TiO4", "space_group": "Fd-3m", "property": "point defect", "of": {"defect": "Li on Mg's site"}, "method": {"name": "r²SCAN supercell at one k-point, searched from several starting structures in PBEsol, corrected for its size, and set against HSE06's band edges", "program": "VASP 6.6.1, with our DFT code for the band edges and the permittivity, and pydefect 0.10.1 for the correction", "known_error": "Twenty-four acceptors' levels were 0.26 eV from measured ones on average, and mostly too deep, and localised holes were up to 0.8 eV too deep; formation energies were 0.5 eV off for Schottky and Frenkel pairs, nearly all in halides, and a like calculation of neutral oxygen vacancies was 0.8 eV off."}, "notes": ["Only the nearest neighbours are listed, so longer bonds may be left out. In such a compound of Ti, HSE06's gap may be too wide as well as too narrow, and the levels' depths err with it. The edges' error also passes into the formation energies of charged states, and of those with a shallow or localised carrier.", "The remaining notes are on the crystal's structure and ground state.", "In a wide-gap oxide of Ti, V, Nb, Ta, Mo or W, the gap in r²SCAN is typically 0 to 15% below the measured edge of absorption, by our tests."], "caution": "Some of these results are doubtful; see the notes after them.", "structure": {"origin_choice": 2, "cell": {"a": 8.378}, "sites": [["Mg", "16c", 0, 0, 0], ["Ti", "8b", 0.375, 0.375, 0.375], ["O", "32e", 0.2482, 0.2482, 0.2482]], "relaxed_in": "r²SCAN", "starting_structure": "a calculated one from the Open Quantum Materials Database"}, "values": {"host_band_gap_eV": 6.3, "stable_charges": [0, -1], "further_charges_may_be_stable": true, "transition_levels": [{"charges": "0/-1", "above_valence_band_eV": 1.31, "below_conduction_band_eV": 4.99, "kind": "hole localised at the defect"}], "formation_energy_with_fermi_level_at_valence_band_top_eV": {"0": 2.17, "-1": 3.49}, "formation_energy_with_fermi_level_in_mid_gap_eV": 0.34, "growth_for_these_energies": {"favours_the_defect": "most", "chemical_potentials_from_elements_at_0_K_eV": {"Li": -2.93, "Mg": -4.85}, "in_equilibrium_with": ["O₂ gas at 1000 K and 1 bar", "solid MgO from the Materials Project", "solid MgTiO₃ from the Materials Project", "solid Li₂TiO₃ from the Materials Project"]}, "unpaired_electrons": {"0": 1, "-1": 0}, "capture_of_a_carrier": {"charge_before": 0, "captures": "electron", "zero_phonon_line_eV": 4.99, "relaxation_energy_eV": 1.07, "mean_phonon_energy_meV": 73, "huang_rhys_factor": 14.7, "classical_barrier_to_nonradiative_capture_eV": 3.6, "emission_peak_if_radiative_eV": 3.92, "emission_width_at_300_K_eV": 0.7}}, "ground_state": {"method": "r²SCAN", "program": "our DFT code", "energy_above_hull_meV_per_atom": 0, "magnetic_order": "none"}, "notes_on_the_results": {"notes": ["Charges from +3 to −1 were calculated, in a supercell of 84 atoms whose images lie 10.3 Å apart. There, at one mean-value k-point, away from Γ, VASP relaxed 17 defect structures with PBEsol, and then, with r²SCAN, the best at each charge that the defect held. A relaxation stops, often at its first step in the second functional, once it is predicted to gain under 4 meV more in the first or 8 meV in the second, and that gain is counted. One that runs out of steps may have up to 50 meV left. The size correction (after Kumagai and Oba) uses a static permittivity of 9.6.", "Aligned by the mean electrostatic potential, HSE06's valence-band top lies 0.76 eV below r²SCAN's, and its conduction-band bottom 0.56 eV above r²SCAN's, whose gap is 4.97 eV with the supercell's settings. Unless it is said below, a deep level stays put while those edges move, so its depth changes by that edge's shift.", "At the level (0/−1) the hole is localised on a single O (one with 1 Li, 2 Mg and 1 Ti neighbours). Its energy is taken from the orbital that it empties, in the distorted cell with that orbital filled, since r²SCAN would spread it out, and moves with the valence-band top from r²SCAN to HSE06. It isn't known whether the defect can turn positive, since no starting structure put a second hole into the first one's distortion.", "At a charge of −1, it has 6 O at 2.11 to 2.14 Å, where Mg had 6 O at 2.08 Å. At a charge of 0 the defect has the localised hole. 71% of its orbital is on one O. The O's bond to Ti, of 1.81 Å, lengthens by 0.14 Å, its 2 bonds to Mg, of 2.05 Å, lengthen by 0.05 Å, and its bond to Li, of 2.13 Å, lengthens by 0.22 Å.", "At a charge of 0 the defect can capture an electron from the conduction-band bottom, which frees 4.99 eV. The atoms then move, by 1.4 amu^½ Å in mass-weighted distance, and give 1.07 eV to phonons, so the emission peaks at 3.92 eV. Of that relaxation, 0.33 eV is the correction for the cell's size, mostly for the ions' polarisation beyond it. The motion and its forces are only those within the cell. By the forces that set off that motion, the phonons' mean energy is 73 meV, and so the Huang–Rhys factor is 15. That makes the band 0.66 eV wide at half its height in the cold, and 0.70 eV at 300 K. The two states' parabolas cross 3.6 eV up, which is the classical barrier to capture without light. Any error in HSE06's gap passes into these energies. Stiff modes rule the phonons' mean energy, so the Huang–Rhys factor is a lower bound. The electron is taken from its band's edge, though by this method it first traps itself in this crystal, by 1.04 eV, which would lower the zero-phonon line by as much. In our tests in GaN, this method's emission peaks were 0.15 to 0.9 eV too low.", "These further numbers aren't settled. A state at a charge of +2 isn't counted, since this method can't put a further, loosely held hole on the same footing as the trapped first one. If it is counted, then by r²SCAN's own states, at +3, +2, +1, 0 and −1, without the trapped one, (+2/−1) lies 0.44 eV above the valence-band top. A carrier in a wide orbital is counted from its band edge there, and moves with it from r²SCAN to HSE06. The energy of so spread a hole depends on the cell. At its one k-point, the perfect crystal's highest filled level lies 0.09 eV below the valence-band top.", "By this method a hole also traps itself in the perfect crystal, by 0.57 eV, so no more than the rest of its depth binds it to the defect.", "O₂ is taken as no richer than at 1000 K and 1 bar, and all else is at 0 K. With the Fermi level less than 2.81 eV below the conduction-band bottom its energy is below zero, so it would form until it had pushed the Fermi level back."]}, "run_times": {"this_property": ["Our DFT code, r²SCAN single point (14 atoms, 4×4×4 k-mesh): 5 s on 4 vCPUs (AMD EPYC).", "Our DFT code, HSE06 single point with band energies (14 atoms, 4×4×4 k-mesh, bands at 1 k-point): 31 s on 16 vCPUs (AMD EPYC).", "Our DFT code, r²SCAN single point with band energies (14 atoms, 5×5×5 k-mesh, bands at 4 k-points): 9 s on 4 vCPUs (AMD EPYC).", "Our DFT code, r²SCAN DFPT Γ-point phonons, permittivity and Born charges with their ground state (14 atoms, 4×4×4 k-mesh, further k-points of its own for the field's response): 22 s on 16 vCPUs (AMD EPYC).", "pydefect, finite-size charge corrections, 24 runs: 2 to 4 s each on 4 vCPUs (AMD EPYC), summing to 66 s.", "Its runs, timed or not, include those on the perfect crystal, and any on an element, but not those behind its hull of competing phases."]}}